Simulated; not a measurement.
{"formula": "Ge5Te4Se", "space_group": "C2/m", "property": "relaxed structure and formation energy", "method": {"name": "r²SCAN+rVV10", "program": "dft", "known_error": "On compounds with a large volume per atom in our tests, it missed measured formation enthalpies by 0.06 eV per atom and volumes by 1.7% on average. Its competing phases and elements may have used any of our builds. Put on one zero, their energies agreed within 0.13 meV per atom in nine of ten, but about one magnetic run in fifty ended in another state."}, "notes": ["The hull is built from a list of measured and predicted phases of these elements, in the same method. Most of those were relaxed by a learned potential and then loosely by DFT, which in a few left the potential's cell as it was.", "A label such as Ge1 counts that element's sites, in the structure's order.", "The formation energy is relative to diamond Ge, trigonal Te and trigonal Se.", "With spin–orbit coupling a gap in r²SCAN+rVV10 is usually too narrow, so it needn't be nearer the real one than the gap without."], "caution": "Some of these results are doubtful; see the notes after them.", "structure": {"cell": {"a": 13.752, "b": 4.152, "c": 10.154, "beta": 119.47}, "sites": [["Ge", "2a", 0, 0, 0], ["Ge", "4i", 0.1961, 0, 0.7915], ["Ge", "4i", 0.4053, 0, 0.5943], ["Te", "4i", 0.1962, 0, 0.3038], ["Te", "4i", 0.3963, 0, 0.0964], ["Se", "2c", 0, 0, 0.5]], "relaxed_in": "r²SCAN+rVV10", "before_relaxation": {"source": "a calculated one from the Alexandria database", "space_group": "C2/m", "cell": {"a": 13.934, "b": 4.208, "c": 10.264, "beta": 119.48}, "sites": [["Ge", "2a", 0, 0, 0], ["Ge", "4i", 0.1951, 0, 0.7902], ["Ge", "4i", 0.4055, 0, 0.5945], ["Te", "4i", 0.1962, 0, 0.3038], ["Te", "4i", 0.3959, 0, 0.0958], ["Se", "2c", 0, 0, 0.5]]}}, "values": {"formation_energy_eV_per_atom": -0.043, "energy_above_hull_meV_per_atom": 61, "cohesive_energy_eV_per_atom": 3.34, "band_gap_eV": 0.13, "gap_is_direct": true, "least_direct_gap_eV": 0.13, "density_g_per_cm3": 6.27, "volume_Å3_per_atom": 25.24, "magnetic_order": "none", "formation_energy_with_spin_orbit_eV_per_atom": -0.036, "band_gap_with_spin_orbit_eV": 0.0, "states_at_fermi_level_with_spin_orbit_per_eV_per_atom": 0.002, "dimensions_of_bonding": 3, "is_polar": false, "nearest_neighbours_Å": {"Ge–Se": 2.86, "Ge–Te": 2.93}, "neighbours": {"Ge1": "6 Te (2 at 2.93 and 4 at 2.95 Å) [GeTe₆ octahedron]", "Ge2": "1 Se at 2.86 Å and 5 Te (2 at 2.94, 1 at 2.96 and 2 at 2.97 Å) [GeSeTe₅ octahedron]", "Ge3": "2 Se at 2.86 Å and 4 Te (1 at 2.94, 2 at 2.96 and 1 at 2.98 Å) [GeSe₂Te₄ octahedron]", "Te1": "6 Ge at 2.93 to 2.97 Å", "Te2": "6 Ge at 2.94 to 2.98 Å", "Se": "6 Ge at 2.86 Å"}, "shortest_distances_of_other_pairs_Å": {"Ge–Ge": 3.92}, "lowest_mixture_of_other_formulas": [{"formula": "GeTe", "space_group": "R-3m", "share_of_atoms": 0.8, "formation_energy_eV_per_atom": -0.069, "structure_is_from": "Alexandria"}, {"formula": "GeSe", "space_group": "R-3m", "share_of_atoms": 0.2, "formation_energy_eV_per_atom": -0.242, "structure_is_from": "Alexandria"}], "energy_above_that_mixture_meV_per_atom": 61}, "notes_on_the_results": {"notes": ["A learned potential took the relaxation's first steps, and DFT finished it. Its relaxation looked for no distortion of lower symmetry, except any that an order of spins or orbitals brings. A separate calculation of its harmonic phonons, in the same method, gave an imaginary mode. That may mean that the crystal would distort at 0 K. These values are for the structure as given.", "The values with spin–orbit coupling rest on a further run, with no atom moved. All the others leave it out. The states at the Fermi level that it has with the coupling are averaged over about 0.1 eV, and the mesh of k-points doesn't resolve so few.", "With a gap as narrow as this crystal's, r²SCAN+rVV10 can put the wrong valley lowest, as it does in Ge.", "Through its 6 Te, Ge1 shares edges with 12 Ge, and corners with 6 Ge (Ge–Te–Ge 175 to 177°). Through its 5 Te and 1 Se, Ge2 shares edges with 12 Ge, and corners with 6 Ge (Ge–Se/Te–Ge 177 to 180°). Through its 4 Te and 2 Se, Ge3 shares edges with 12 Ge, and corners with 6 Ge (Ge–Se/Te–Ge 175 to 180°).", "The GeSe in the mixture lies 29 meV per atom below a measured form, which is in space group Pnma (COD 1528768).", "Another structure of this formula, one from the Materials Project in space group I4/mmm, lies 9 meV per atom above the crystal.", "No moments survive from a start with parallel spins.", "The band gap is direct, at the zone-boundary point k = (1, 0, −0.5). Here k is in the reciprocal axes of the conventional cell.", "With spin–orbit coupling any gap is at most 0.02 eV.", "In r²SCAN+rVV10, a gap as narrow as this crystal's is often half the real one, or less."]}, "run_times": {"relaxation_and_ground_state": ["The learned potential PET-MAD, first guess at the structure, which DFT may not use (10 atoms): 12 s on 4 vCPUs (AMD EPYC).", "r²SCAN+rVV10 single point, 2 runs (10 atoms): 8 s (48 k-points) and 12 s (36 k-points, spin-polarised) on 4 vCPUs (AMD EPYC).", "r²SCAN+rVV10 relaxation, 2 runs (10 atoms): 11 s (81 k-points, 7 steps) and 14 s (144 k-points, 5 steps) on 16 vCPUs (AMD EPYC).", "r²SCAN+rVV10 single point with band energies, 2 runs (10 atoms, 108 k-points): 6 s (bands at 47 k-points) and 13 s (bands at 157 k-points) on 16 vCPUs (AMD EPYC).", "r²SCAN+rVV10 single point with band energies (10 atoms, 108 k-points, bands at 15 k-points): 13 s on 4 vCPUs (AMD EPYC).", "r²SCAN+rVV10+SOC single point with band energies (10 atoms, 48 k-points, bands at 6 k-points): 11 s on 16 vCPUs (AMD EPYC).", "r²SCAN+rVV10+SOC single point with density of states (10 atoms, 108 k-points, 864-point k-mesh for the density of states): 4.7 min on 16 vCPUs (AMD EPYC).", "Together these used 93 vCPU-minutes."]}}